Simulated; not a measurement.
{"formula": "Ag4ICl3", "space_group": "I-42m", "property": "effective masses", "method": {"name": "r²SCAN+rVV10 without spin–orbit coupling or phonons, as the bare bands' conductivity masses, averaged over each edge's carriers at 300 K", "program": "The DFT code and BoltzTraP2 26.3.1", "known_error": "In our tests against HSE06 with spin–orbit coupling, r²SCAN's mean masses were 8% off for the electrons of 12 semiconductors and 13% off for the holes of nine, which were mostly too light."}, "notes": ["A carrier's mass is the harmonic mean over directions.", "The distance to the next band is the least at one k-point, among the states within 0.1 eV of the edge.", "Spin–orbit coupling on its heavy atoms can change the masses markedly.", "Spin–orbit coupling splits a degenerate valence top, and can make the holes' density-of-states mass lighter.", "The remaining notes are on the crystal's structure and ground state.", "r²SCAN+rVV10 puts Cu's and Ag's filled d levels too high, so such a compound's gap is typically 1 to 2 eV too narrow, and can close."], "values": {"electron_mass_mₑ": 0.29, "electron_masses_by_direction_mₑ": {"in the ab plane": 0.29, "along c": 0.28}, "electron_density_of_states_mass_mₑ": 0.28, "effective_density_of_conduction_states_at_300_K_per_cm3": 3.7e+18, "conduction_bottom_at": "Γ", "distance_to_the_next_conduction_band_eV": 2.96, "hole_mass_mₑ": 1.4, "hole_masses_by_direction_mₑ": {"in the ab plane": 1.4, "along c": 1.4}, "hole_density_of_states_mass_mₑ": 2.9, "effective_density_of_valence_states_at_300_K_per_cm3": 1.2e+20, "valence_top_at": "Γ", "distance_to_the_next_valence_band_eV": 0.0}, "structure": {"cell": {"a": 6.071, "c": 12.173}, "sites": [["Ag", "8i", 0.2339, 0.2339, 0.3674], ["I", "2a", 0, 0, 0], ["Cl", "2b", 0, 0, 0.5], ["Cl", "4d", 0, 0.5, 0.25]], "relaxed_in": "r²SCAN+rVV10", "starting_structure": "a calculated one from the Open Quantum Materials Database"}, "ground_state": {"method": "r²SCAN+rVV10", "program": "dft", "energy_above_hull_meV_per_atom": 76, "magnetic_order": "none"}, "notes_on_the_results": {"notes": ["Two bands meet at the valence top, to within 5 meV."]}, "run_times": {"this_property": ["r²SCAN+rVV10 single point with band energies, 2 runs (8 atoms, 75 k-points): 14 s (bands at 30 k-points) and 26 s (bands at 72 k-points) on 4 vCPUs (Intel Xeon).", "r²SCAN+rVV10 single point with band energies, 4 runs (8 atoms, 75 k-points): from 10 s (bands at 249 k-points) to 31 s (bands at 320 k-points) on 16 vCPUs, summing to 73 s.", "BoltzTraP2, band interpolation and Boltzmann transport (8 atoms, 4 bands, 484 irreducible k-points): 12 s on 4 vCPUs (AMD EPYC).", "Together these used 23 vCPU-minutes."]}}